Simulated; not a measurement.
{"formula": "TaNb2Ru", "space_group": "P4/mmm", "property": "electric field gradients and quadrupole couplings", "method": {"name": "r²SCAN", "program": "dft", "known_error": "In our tests on 74 crystals, 83 quadrupole couplings of various elements lay typically 10% from the measured ones, and within 25% four times in five, though small ones can be far off."}, "notes": ["The gradients are for atoms at rest. Vzz is the tensor's principal value of largest size. A coupling is the size of eQVzz/h, for the isotope's tabulated quadrupole moment Q (Stone, IAEA, INDC(NDS)-0833, 2021).", "Spin–orbit coupling is left out, which can move the gradients at and beside Ta. In our tests it moved some heavy elements' by next to nothing, and Bi's in Bi₂Se₃ by over half."], "caution": "Some of these results are doubtful; see the notes after them.", "structure": {"cell": {"a": 4.561, "c": 3.218}, "sites": [["Ta", "1a", 0, 0, 0], ["Nb", "2e", 0, 0.5, 0.5], ["Ru", "1c", 0.5, 0.5, 0]], "relaxed_in": "r²SCAN", "starting_structure": "a calculated one from the Alexandria database"}, "values": {"sites": {"Ta": {"Vzz_1e21_V_per_m2": -15.2, "asymmetry": 0.0, "isotope": "181Ta", "quadrupole_coupling_size_MHz": 1167, "highest_NQR_line_MHz": 250}, "Nb": {"Vzz_1e21_V_per_m2": 1.03, "asymmetry": 0.81, "Vzz_axis": "at right angles to c", "isotope": "93Nb", "quadrupole_coupling_size_MHz": 7.93, "highest_NQR_line_MHz": 1.25}, "Ru": {"Vzz_1e21_V_per_m2": 8.23, "asymmetry": 0.0, "isotope": "101Ru", "quadrupole_coupling_size_MHz": 91.6, "highest_NQR_line_MHz": 27.5}}}, "ground_state": {"method": "r²SCAN", "program": "dft", "energy_above_hull_meV_per_atom": 58, "magnetic_order": "none"}, "notes_on_the_results": {"notes": ["At Nb, a coarser mesh of k-points changes the gradient by 6%.", "By Löwdin's projections, Nb's d orbitals hold 4.26 electrons, and dxy + dx²−y² − (dxz + dyz)/2 − dz² is −0.25, with z along the axis of Vzz. These counts move charge from anions to cations, so they compare only between sites with like neighbours, and to about 0.03 electron. A positive imbalance makes Vzz more positive, but uneven p orbitals, which aren't counted, often outweigh it.", "At Ta and Ru, a coarser mesh of k-points may change the gradient by up to a quarter, or by 0.04 × 10²¹ V/m² where it is small.", "Where the asymmetry is near 1, Vzz's sign and axis say little.", "The remaining notes are on the crystal's structure and ground state.", "Another structure of this formula, one from OQMD in space group F-43m, lies 40 meV per atom below the crystal."]}, "run_times": {"this_property": ["r²SCAN single point with electric field gradients (4 atoms, 14,904 k-points): 9 s on 16 vCPUs (AMD EPYC).", "r²SCAN single point with electric field gradients (4 atoms, 5,746 k-points): 38 s on 4 vCPUs (Intel Xeon).", "r²SCAN single point (4 atoms, 3,146 k-points): 30 s on 4 vCPUs (Intel Xeon).", "Together these used 6.9 vCPU-minutes."]}}